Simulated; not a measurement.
{"formula": "Y2Ni3IrGa4", "space_group": "P-4m2", "property": "plasma frequency and Fermi velocity", "method": {"name": "r²SCAN", "program": "The DFT code and BoltzTraP2 26.3.1", "known_error": "In our tests on 28 metals, its plasma frequencies missed the measured ones by 13% in the median and were mostly too high, most of all in the magnets Fe and FeSn, at 1.7 and 2.6 times the measured."}, "notes": ["BoltzTraP2 interpolated the bands from 765 irreducible k-points. The sums over the Fermi surface are at 300 K, without spin–orbit coupling. The plasma frequency is Drude's, unscreened. All electrons are taken to have one mean free path λ, which isn't calculated. Correlations that make electrons heavier are left out."], "values": {"plasma_frequency_eV": 4.51, "rms_fermi_velocity_1e5_m_per_s": 4.61, "resistivity_times_mean_free_path_1e-16_ohm_m2": 11.9, "lowest_plasma_frequency_eV": 3.61, "highest_plasma_frequency_eV": 4.9, "resistivity_times_mean_free_path_along_best_axis_1e-16_ohm_m2": 9.87, "resistivity_times_mean_free_path_along_worst_axis_1e-16_ohm_m2": 20.3}, "structure": {"cell": {"a": 4.071, "c": 9.878}, "sites": [["Y", "2g", 0, 0.5, 0.2508], ["Ni", "1a", 0, 0, 0], ["Ni", "2g", 0, 0.5, 0.6277], ["Ir", "1b", 0.5, 0.5, 0], ["Ga", "1c", 0.5, 0.5, 0.5], ["Ga", "1d", 0, 0, 0.5], ["Ga", "2g", 0, 0.5, 0.8635]], "relaxed_in": "r²SCAN", "starting_structure": "a calculated one from the Alexandria database"}, "ground_state": {"method": "r²SCAN", "program": "dft", "energy_above_hull_meV_per_atom": 19, "magnetic_order": "none"}, "notes_on_the_results": {"notes": ["The plasma frequency is 4.90 eV in the ab plane and 3.61 along c, with a root mean square of 4.51. On their own k-mesh, these sums have 0.60 states per eV and atom at the Fermi level.", "The resistivity times λ is 9.87 × 10⁻¹⁶ Ω m² in the ab plane and 20.3 along c, with a harmonic mean of 11.9."]}, "run_times": {"this_property": ["r²SCAN single point with band energies (10 atoms, 256 k-points, bands at 56 k-points): 27 s on 4 vCPUs (AMD EPYC).", "r²SCAN single point with band energies, 6 runs (10 atoms, 256 k-points): from 12 s (bands at 135 k-points) to 34 s (bands at 765 k-points) on 16 vCPUs (AMD EPYC), summing to 2.3 min.", "BoltzTraP2, band interpolation and Boltzmann transport, 4 runs (10 atoms, 10 bands): from 5 s (135 irreducible k-points) to 12 s (765 irreducible k-points) on 4 vCPUs (AMD EPYC), summing to 32 s.", "Together these used 41 vCPU-minutes."]}}